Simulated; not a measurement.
{"formula": "Ag3CuS2", "space_group": "I4_1/amd", "property": "the gap in a hybrid whose exact exchange follows the crystal's screening at every distance", "method": {"name": "a range-separated dielectric-dependent hybrid, starting from the crystal as relaxed in r²SCAN", "program": "dft", "run_in": "DD-RSH-CAM with spin–orbit coupling", "in_general": "DD-RSH-CAM (Chen et al., 2018, Phys. Rev. Materials 2, 073803) has full exact exchange at short range, and at long range a share 1/ε∞, by r²SCAN. Elements beyond Ni bring spin–orbit coupling, except beside some lanthanides. Zero-point motion is omitted. On 37 semiconductors without O or Cu, at measured cells, its mean error was 0.16 eV, and plain HSE06's 0.22. Many oxides' gaps are 0.5 to 1 eV too wide. The DFT code gives the permittivity, the screening and the levels. Our own scripts fit the range, and find the band edges, taking levels between the k-mesh's points from a like hybrid of shorter range.", "caveats": ["In our tests DD-RSH-CAM gives Cu₂O its measured gap, but makes those of CuCl, CuBr and CuI 0.5 to 0.8 eV too wide."]}, "notes": ["The DFT code calculated the crystal as relaxed in r²SCAN, with no atom moved, and made its orbitals self-consistent in the dielectric-dependent hybrid DD-RSH-CAM. Here its share of exact exchange falls from 100% at short range to 10.1% at long range, and the rest is PBE's. The share is half way down when two electrons are 0.35 Å apart.", "In our tests DD-RSH-CAM gives Cu₂O its measured gap, but makes those of CuCl, CuBr and CuI 0.5 to 0.8 eV too wide."], "values": {"band_gap_by_DD-RSH-CAM_in_eV": 1.04, "excess_of_the_least_direct_gap_over_the_band_gap_by_DD-RSH-CAM_in_eV": 0, "electronic_permittivity_by_r²SCAN": 9.86, "inverse_range_of_the_screening_in_Å⁻¹": 1.35}, "structure": {"origin_choice": 2, "cell": {"a": 8.537, "c": 12.064}, "sites": [["Ag", "8c", 0, 0, 0], ["Ag", "16g", 0.3153, 0.5653, 0.875], ["Cu", "8e", 0, 0.25, 0.2245], ["S", "16h", 0, -0.0023, 0.2131]], "relaxed_in": "r²SCAN", "starting_structure": "a measured one from the Crystallography Open Database"}, "notes_on_the_results": {"notes": ["The share at long range is the inverse of the electronic permittivity, which by perturbation theory in r²SCAN is 9.86, the mean of the principal values 9.83, 9.83 and 9.90.", "The inverse range, μ = 1.35 Å⁻¹, is fitted to the screening, as calculated at 1836 wavevectors in the random-phase approximation on r²SCAN's bands.", "Band gap in DD-RSH-CAM, with spin–orbit coupling: 1.04 eV, direct, at Γ. Without the coupling the band gap is 1.05 eV. The change that the coupling makes was found on a coarser k-mesh."]}, "run_times": {"this_calculation": ["r²SCAN DFPT permittivity and Born charges with their ground state (24 atoms, 5×5×5 k-mesh, further k-points of its own for the field's response): 1.8 min on 16 vCPUs (AMD EPYC).", "RPA@r²SCAN dielectric matrix at one q-point with its ground state (24 atoms, 1 k-point, 1,834 empty bands, 150 eV screening cutoff): 31 s on 16 vCPUs (AMD EPYC).", "DD-RSH-CAM single point, 2 runs (24 atoms): 66 s (2×2×2 k-mesh) and 5.0 min (75 k-points) on 16 vCPUs (Intel Xeon).", "DD-RSH-CAM's screened stand-in single point with band energies (24 atoms, 75 k-points, bands at 4 k-points): 2.6 min on 32 vCPUs (AMD EPYC).", "DD-RSH-CAM's screened stand-in single point with band energies (24 atoms, 2×2×2 k-mesh, bands at 1 k-point): 82 s on 16 vCPUs (Intel Xeon).", "r²SCAN+SOC single point with band energies (24 atoms, 3×3×3 k-mesh, with a search for the band edges over many further k-points): 25 s on 16 vCPUs (Intel Xeon).", "DD-RSH-CAM+SOC single point (24 atoms, 2×2×2 k-mesh): 3.9 min on 32 vCPUs (AMD EPYC).", "Together these used 6.2 vCPU-hours."]}}